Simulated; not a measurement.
{"formula": "Mn2(PO4)Cl", "space_group": "Pna2_1", "property": "Raman spectrum", "method": {"name": "harmonic modes at Γ, from force constants by displacements in r²SCAN+U, and Born charges and Raman tensors by perturbation theory in PBEsol, with Placzek's formula for a powder's areas at 532 nm and 300 K, off resonance", "program": "The DFT code, with our own scripts for the modes, their symmetries and their areas", "known_error": "In our tests on 11 magnets with a gap, ten of them with a U, half of 62 measured Raman lines were met within 1.2%, and nine in ten within 3.8%."}, "notes": ["Strongest means of largest area. Widths aren't calculated, and a narrow line may stand taller.", "At third order the DFT code takes a magnet only in a GGA without a U, whose gap is usually far too narrow, and the response may then be several times too large. So the lines' areas, the permittivity and any longitudinal frequency are unsettled, and nothing that rests on them counts as a value.", "Only a few kinds of bond are examined in naming a mode's motion, so it may also stretch others.", "Scattering by magnons is left out.", "The remaining notes are on the crystal's structure and ground state.", "In our tests on oxides of divalent Mn or Ni, the gap in r²SCAN with a U was mostly too narrow, by up to 1.8 eV.", "r²SCAN+U can choose the wrong magnetic order, or give one to a crystal that really has none."], "caution": "Some of these results are doubtful; see the notes after them.", "values": {"lines_allowed_by_symmetry": 93, "strongest_line_cm-1": null, "strongest_line_percent_of_area": null, "strongest_line_efficiency_1e-9_per_cm_per_sr": null, "total_efficiency_1e-9_per_cm_per_sr": null, "lines": [{"frequency_cm-1": 66, "symmetry": "A1", "area_percent_of_strongest": null, "kinetic_energy_and_motion": "Mn 58%, O 24%"}, {"frequency_cm-1": 67, "symmetry": "A2", "area_percent_of_strongest": null, "kinetic_energy_and_motion": "Cl 40%, Mn 32%, O 24%"}, {"frequency_cm-1": 70, "symmetry": "B1", "area_percent_of_strongest": null, "kinetic_energy_and_motion": "Mn 51%, O 33%"}, {"frequency_cm-1": 73, "symmetry": "B2", "area_percent_of_strongest": null, "kinetic_energy_and_motion": "Mn 59%, O 26%"}, {"frequency_cm-1": 80, "symmetry": "A2", "area_percent_of_strongest": null, "kinetic_energy_and_motion": "Mn 44%, O 28%, Cl 25%"}, {"frequency_cm-1": 91, "symmetry": "A1", "area_percent_of_strongest": null, "kinetic_energy_and_motion": "Cl 46%, Mn 29%, O 19%"}, {"frequency_cm-1": 102, "symmetry": "B1", "area_percent_of_strongest": null, "kinetic_energy_and_motion": "Mn 65%, Cl 18%, O 17%"}, {"frequency_cm-1": 103, "symmetry": "A1", "area_percent_of_strongest": null, "kinetic_energy_and_motion": "Cl 45%, O 22%, Mn 20%"}, {"frequency_cm-1": 103, "symmetry": "B2", "area_percent_of_strongest": null, "kinetic_energy_and_motion": "Cl 59%, O 23%"}, {"frequency_cm-1": 104, "symmetry": "A2", "area_percent_of_strongest": null, "kinetic_energy_and_motion": "Mn 82%"}, {"frequency_cm-1": 111, "symmetry": "B2", "area_percent_of_strongest": null, "kinetic_energy_and_motion": "Mn 53%, O 33%"}, {"frequency_cm-1": 115, "symmetry": "A2", "area_percent_of_strongest": null, "kinetic_energy_and_motion": "Mn 37%, Cl 34%, O 18%"}, {"frequency_cm-1": 115, "symmetry": "B1", "area_percent_of_strongest": null, "kinetic_energy_and_motion": "Cl 50%, Mn 33%"}, {"frequency_cm-1": 118, "symmetry": "A1", "area_percent_of_strongest": null, "kinetic_energy_and_motion": "Mn 46%, O 38%"}, {"frequency_cm-1": 132, "symmetry": "A2", "area_percent_of_strongest": null, "kinetic_energy_and_motion": "Mn 54%, Cl 26%, O 16%"}, {"frequency_cm-1": 135, "symmetry": "B2", "area_percent_of_strongest": null, "kinetic_energy_and_motion": "Cl 51%, Mn 21%, O 19%"}, {"frequency_cm-1": 136, "symmetry": "A1", "area_percent_of_strongest": null, "kinetic_energy_and_motion": "Mn 72%, O 17%"}, {"frequency_cm-1": 136, "symmetry": "B1", "area_percent_of_strongest": null, "kinetic_energy_and_motion": "O 38%, Mn 38%"}, {"frequency_cm-1": 140, "symmetry": "B2", "area_percent_of_strongest": null, "kinetic_energy_and_motion": "Mn 69%, O 22%"}, {"frequency_cm-1": 141, "symmetry": "A2", "area_percent_of_strongest": null, "kinetic_energy_and_motion": "O 68%, Mn 18%"}, {"frequency_cm-1": 142, "symmetry": "B1", "area_percent_of_strongest": null, "kinetic_energy_and_motion": "Cl 56%, O 36%"}, {"frequency_cm-1": 147, "symmetry": "A1", "area_percent_of_strongest": null, "kinetic_energy_and_motion": "Mn 54%, Cl 36%"}, {"frequency_cm-1": 155, "symmetry": "B1", "area_percent_of_strongest": null, "kinetic_energy_and_motion": "Mn 69%"}, {"frequency_cm-1": 163, "symmetry": "B2", "area_percent_of_strongest": null, "kinetic_energy_and_motion": "Cl 43%, Mn 38%"}, {"frequency_cm-1": 166, "symmetry": "B1", "area_percent_of_strongest": null, "kinetic_energy_and_motion": "Mn 36%, Cl 33%, O 31%"}, {"frequency_cm-1": 166, "symmetry": "A2", "area_percent_of_strongest": null, "kinetic_energy_and_motion": "Mn 56%, O 29%"}, {"frequency_cm-1": 178, "symmetry": "B2", "area_percent_of_strongest": null, "kinetic_energy_and_motion": "O 37%, Mn 36%, Cl 25%"}, {"frequency_cm-1": 183, "symmetry": "A1", "area_percent_of_strongest": null, "kinetic_energy_and_motion": "O 42%, Mn 30%, Cl 24%"}, {"frequency_cm-1": 188, "symmetry": "A2", "area_percent_of_strongest": null, "kinetic_energy_and_motion": "Cl 54%, Mn 27%, O 18%"}, {"frequency_cm-1": 196, "symmetry": "B2", "area_percent_of_strongest": null, "kinetic_energy_and_motion": "Mn 50%, O 40%"}, {"frequency_cm-1": 198, "symmetry": "A1", "area_percent_of_strongest": null, "kinetic_energy_and_motion": "Mn 58%, O 28%"}, {"frequency_cm-1": 203, "symmetry": "B1", "area_percent_of_strongest": null, "kinetic_energy_and_motion": "Mn 55%, O 36%"}, {"frequency_cm-1": 206, "symmetry": "B1", "area_percent_of_strongest": null, "kinetic_energy_and_motion": "Mn 50%, O 40%"}, {"frequency_cm-1": 207, "symmetry": "B2", "area_percent_of_strongest": null, "kinetic_energy_and_motion": "O 44%, Mn 34%, Cl 17%"}, {"frequency_cm-1": 207, "symmetry": "A2", "area_percent_of_strongest": null, "kinetic_energy_and_motion": "Mn 47%, Cl 43%"}, {"frequency_cm-1": 213, "symmetry": "A1", "area_percent_of_strongest": null, "kinetic_energy_and_motion": "O 46%, Mn 29%, Cl 16%"}, {"frequency_cm-1": 214, "symmetry": "B2", "area_percent_of_strongest": null, "kinetic_energy_and_motion": "Mn 44%, O 34%"}, {"frequency_cm-1": 214, "symmetry": "A1", "area_percent_of_strongest": null, "kinetic_energy_and_motion": "O 53%, Cl 26%, Mn 16%"}, {"frequency_cm-1": 221, "symmetry": "A2", "area_percent_of_strongest": null, "kinetic_energy_and_motion": "Cl 37%, O 29%, Mn 26%"}, {"frequency_cm-1": 222, "symmetry": "B2", "area_percent_of_strongest": null, "kinetic_energy_and_motion": "Mn 48%, O 40%"}, {"frequency_cm-1": 225, "symmetry": "B1", "area_percent_of_strongest": null, "kinetic_energy_and_motion": "O 46%, Mn 31%"}, {"frequency_cm-1": 230, "symmetry": "A1", "area_percent_of_strongest": null, "kinetic_energy_and_motion": "Mn 40%, O 33%; stretches Mn–O"}, {"frequency_cm-1": 231, "symmetry": "A2", "area_percent_of_strongest": null, "kinetic_energy_and_motion": "O 49%, Mn 39%"}, {"frequency_cm-1": 237, "symmetry": "A2", "area_percent_of_strongest": null, "kinetic_energy_and_motion": "O 44%, Mn 36%, P 16%; shifts PO₄ groups"}, {"frequency_cm-1": 244, "symmetry": "A1", "area_percent_of_strongest": null, "kinetic_energy_and_motion": "Mn 48%, Cl 38%"}, {"frequency_cm-1": 248, "symmetry": "B1", "area_percent_of_strongest": null, "kinetic_energy_and_motion": "Cl 59%, O 19%, Mn 16%"}, {"frequency_cm-1": 261, "symmetry": "B1", "area_percent_of_strongest": null, "kinetic_energy_and_motion": "Mn 62%, O 24%"}, {"frequency_cm-1": 262, "symmetry": "A2", "area_percent_of_strongest": null, "kinetic_energy_and_motion": "Mn 59%, O 34%"}, {"frequency_cm-1": 268, "symmetry": "B2", "area_percent_of_strongest": null, "kinetic_energy_and_motion": "Mn 47%, Cl 40%"}, {"frequency_cm-1": 291, "symmetry": "A2", "area_percent_of_strongest": null, "kinetic_energy_and_motion": "O 62%, Mn 20%, P 17%; stretches Mn–O"}, {"frequency_cm-1": 291, "symmetry": "B1", "area_percent_of_strongest": null, "kinetic_energy_and_motion": "O 67%, Mn 17%; stretches Mn–O"}, {"frequency_cm-1": 312, "symmetry": "A1", "area_percent_of_strongest": null, "kinetic_energy_and_motion": "O 79%; turns PO₄ groups"}, {"frequency_cm-1": 312, "symmetry": "A1", "area_percent_of_strongest": null, "kinetic_energy_and_motion": "O 60%, Mn 33%; stretches Mn–O"}, {"frequency_cm-1": 314, "symmetry": "B2", "area_percent_of_strongest": null, "kinetic_energy_and_motion": "O 69%, Mn 16%; turns PO₄ groups"}, {"frequency_cm-1": 324, "symmetry": "A2", "area_percent_of_strongest": null, "kinetic_energy_and_motion": "O 60%, P 24%; stretches Mn–O"}, {"frequency_cm-1": 327, "symmetry": "B2", "area_percent_of_strongest": null, "kinetic_energy_and_motion": "O 72%, Mn 15%; turns PO₄ groups"}, {"frequency_cm-1": 342, "symmetry": "B1", "area_percent_of_strongest": null, "kinetic_energy_and_motion": "O 64%, Mn 22%; stretches Mn–O"}, {"frequency_cm-1": 390, "symmetry": "A1", "area_percent_of_strongest": null, "kinetic_energy_and_motion": "O 96%; bends PO₄ groups"}, {"frequency_cm-1": 393, "symmetry": "A2", "area_percent_of_strongest": null, "kinetic_energy_and_motion": "O 97%; bends PO₄ groups"}, {"frequency_cm-1": 399, "symmetry": "B1", "area_percent_of_strongest": null, "kinetic_energy_and_motion": "O 98%; bends PO₄ groups"}, {"frequency_cm-1": 399, "symmetry": "B2", "area_percent_of_strongest": null, "kinetic_energy_and_motion": "O 93%; bends PO₄ groups"}, {"frequency_cm-1": 478, "symmetry": "A2", "area_percent_of_strongest": null, "kinetic_energy_and_motion": "O 98%; bends PO₄ groups"}, {"frequency_cm-1": 479, "symmetry": "B1", "area_percent_of_strongest": null, "kinetic_energy_and_motion": "O 98%; bends PO₄ groups"}, {"frequency_cm-1": 500, "symmetry": "A1", "area_percent_of_strongest": null, "kinetic_energy_and_motion": "O 97%; bends PO₄ groups"}, {"frequency_cm-1": 501, "symmetry": "B2", "area_percent_of_strongest": null, "kinetic_energy_and_motion": "O 97%; bends PO₄ groups"}, {"frequency_cm-1": 530, "symmetry": "B1", "area_percent_of_strongest": null, "kinetic_energy_and_motion": "O 74%, P 25%; bends PO₄ groups"}, {"frequency_cm-1": 531, "symmetry": "A1", "area_percent_of_strongest": null, "kinetic_energy_and_motion": "O 74%, P 24%; bends PO₄ groups"}, {"frequency_cm-1": 537, "symmetry": "B2", "area_percent_of_strongest": null, "kinetic_energy_and_motion": "O 77%, P 21%; bends PO₄ groups"}, {"frequency_cm-1": 541, "symmetry": "A2", "area_percent_of_strongest": null, "kinetic_energy_and_motion": "O 78%, P 21%; bends PO₄ groups"}, {"frequency_cm-1": 582, "symmetry": "B1", "area_percent_of_strongest": null, "kinetic_energy_and_motion": "O 78%, P 21%; bends PO₄ groups"}, {"frequency_cm-1": 585, "symmetry": "A2", "area_percent_of_strongest": null, "kinetic_energy_and_motion": "O 79%, P 19%; bends PO₄ groups"}, {"frequency_cm-1": 586, "symmetry": "B2", "area_percent_of_strongest": null, "kinetic_energy_and_motion": "O 73%, P 25%; bends PO₄ groups"}, {"frequency_cm-1": 589, "symmetry": "A1", "area_percent_of_strongest": null, "kinetic_energy_and_motion": "O 74%, P 24%; bends PO₄ groups"}, {"frequency_cm-1": 604, "symmetry": "A1", "area_percent_of_strongest": null, "kinetic_energy_and_motion": "O 76%, P 23%; bends PO₄ groups"}, {"frequency_cm-1": 608, "symmetry": "B2", "area_percent_of_strongest": null, "kinetic_energy_and_motion": "O 75%, P 24%; bends PO₄ groups"}, {"frequency_cm-1": 623, "symmetry": "B1", "area_percent_of_strongest": null, "kinetic_energy_and_motion": "O 78%, P 21%; bends PO₄ groups"}, {"frequency_cm-1": 633, "symmetry": "A2", "area_percent_of_strongest": null, "kinetic_energy_and_motion": "O 80%, P 17%; bends PO₄ groups"}, {"frequency_cm-1": 946, "symmetry": "B1", "area_percent_of_strongest": null, "kinetic_energy_and_motion": "O 95%; stretches P–O"}, {"frequency_cm-1": 946, "symmetry": "A2", "area_percent_of_strongest": null, "kinetic_energy_and_motion": "O 98%; stretches P–O symmetrically"}, {"frequency_cm-1": 948, "symmetry": "A1", "area_percent_of_strongest": null, "kinetic_energy_and_motion": "O 98%; stretches P–O symmetrically"}, {"frequency_cm-1": 950, "symmetry": "B2", "area_percent_of_strongest": null, "kinetic_energy_and_motion": "O 99%; stretches P–O symmetrically"}, {"frequency_cm-1": 979, "symmetry": "B1", "area_percent_of_strongest": null, "kinetic_energy_and_motion": "O 64%, P 36%; stretches P–O antisymmetrically"}, {"frequency_cm-1": 1001, "symmetry": "A1", "area_percent_of_strongest": null, "kinetic_energy_and_motion": "O 60%, P 40%; stretches P–O antisymmetrically"}, {"frequency_cm-1": 1012, "symmetry": "A2", "area_percent_of_strongest": null, "kinetic_energy_and_motion": "O 58%, P 42%; stretches P–O antisymmetrically"}, {"frequency_cm-1": 1018, "symmetry": "B2", "area_percent_of_strongest": null, "kinetic_energy_and_motion": "O 58%, P 42%; stretches P–O antisymmetrically"}, {"frequency_cm-1": 1019, "symmetry": "A1", "area_percent_of_strongest": null, "kinetic_energy_and_motion": "O 58%, P 41%; stretches P–O antisymmetrically"}, {"frequency_cm-1": 1022, "symmetry": "B2", "area_percent_of_strongest": null, "kinetic_energy_and_motion": "O 60%, P 39%; stretches P–O antisymmetrically"}, {"frequency_cm-1": 1042, "symmetry": "A1", "area_percent_of_strongest": null, "kinetic_energy_and_motion": "O 58%, P 42%; stretches P–O antisymmetrically"}, {"frequency_cm-1": 1045, "symmetry": "B2", "area_percent_of_strongest": null, "kinetic_energy_and_motion": "O 57%, P 43%; stretches P–O antisymmetrically"}, {"frequency_cm-1": 1058, "symmetry": "B1", "area_percent_of_strongest": null, "kinetic_energy_and_motion": "O 57%, P 42%; stretches P–O antisymmetrically"}, {"frequency_cm-1": 1066, "symmetry": "A2", "area_percent_of_strongest": null, "kinetic_energy_and_motion": "O 59%, P 41%; stretches P–O antisymmetrically"}, {"frequency_cm-1": 1080, "symmetry": "B1", "area_percent_of_strongest": null, "kinetic_energy_and_motion": "O 57%, P 42%; stretches P–O antisymmetrically"}, {"frequency_cm-1": 1081, "symmetry": "A2", "area_percent_of_strongest": null, "kinetic_energy_and_motion": "O 58%, P 42%; stretches P–O antisymmetrically"}], "optical_modes_by_where_symmetry_allows_them": {"Raman": "24A2", "Raman and infrared": "23A1 + 23B1 + 23B2"}, "mean_electronic_permittivity_in_PBEsol": null}, "structure": {"cell": {"a": 11.416, "b": 8.097, "c": 4.916}, "sites": [["Mn", "4a", 0.1201, 0.1043, 0], ["Mn", "4a", 0.1241, 0.6539, 0.0039], ["P", "4a", 0.1637, 0.878, 0.4544], ["O", "4a", 0.0444, 0.8756, 0.3015], ["O", "4a", 0.1494, 0.8782, 0.7645], ["O", "4a", 0.2258, 0.0358, 0.355], ["O", "4a", 0.2287, 0.7227, 0.3544], ["Cl", "4a", 0.066, 0.3788, 0.2637]], "relaxed_in": "r²SCAN+U (U = 1.7 eV on Mn)", "starting_structure": "a measured one from the Crystallography Open Database"}, "ground_state": {"method": "r²SCAN+U", "program": "dft", "energy_above_hull_meV_per_atom": 0, "magnetic_order": "antiferromagnetic"}, "notes_on_the_results": {"notes": ["By the unsettled areas, the line of largest area, at 948 cm⁻¹ and of symmetry A1, has an efficiency of 183 × 10⁻⁹ per cm and steradian, and 25% of the area of all the transverse lines. Together, they have 724 × 10⁻⁹ per cm and steradian.", "In the vibration at 948 cm⁻¹, with the largest move of an atom taken as 0.1 Å, the first-order changes of length include +0.06 to +0.12 Å for P–O (1.53 to 1.56 Å long, and changing most at 1.56) and −0.06 to +0.01 Å for Mn–O (2.09 to 2.49 Å long, and changing most at 2.12).", "For the three strongest lines by the unsettled areas, the sites with at least 15% of the kinetic energy are: O1 (40%), O2 (22%), O3 (18%) and O4 (18%) in the A1 line at 948 cm⁻¹; Cl (45%) and Mn1 (18%) in the A1 line at 103 cm⁻¹; O3 (38%), O4 (28%) and O2 (25%) in the B2 line at 501 cm⁻¹. An element's sites are numbered in the structure's order.", "With a least direct gap of only 2.45 eV in PBEsol, the Raman strengths are rough, and in our test a gap of 1.2 eV gave ZnO the wrong strongest line. They grow fast as a gap narrows, so any error in the gap shows in them, and a laser of 2.33 eV that is near the real gap, or above it, gives other strengths, by resonance.", "Polar modes are given at their transverse frequencies, with only the Raman area that is scattered within about 15 cm⁻¹ of those. Their longitudinal and oblique waves scatter at other frequencies, up to 1095 cm⁻¹, and are left out of the lines, the total and the shares.", "A separate calculation of its harmonic spectrum, by frozen waves, found no imaginary mode at its own wavevectors."]}, "run_times": {"this_property": ["r²SCAN+U finite-difference Γ-point phonons with their ground state (32 atoms, 24 k-points, spin-polarised): 28 min on 16 vCPUs (Intel Xeon).", "PBEsol single point (32 atoms, 24 k-points, spin-polarised): 56 s on 4 vCPUs (Intel Xeon).", "PBEsol single point (32 atoms, 96 k-points, spin-polarised): 50 s on 16 vCPUs (Intel Xeon).", "PBEsol DFPT Raman tensors and χ⁽²⁾ with their ground state (32 atoms, 30 k-points, 48-point k-mesh for the field's response in a reduced basis, spin-polarised): 22 min on 16 vCPUs (AMD EPYC).", "PBEsol DFPT permittivity and Born charges with their ground state (32 atoms, 24 k-points, further k-points of its own for the field's response, spin-polarised): 85 s on 16 vCPUs (Intel Xeon).", "PBEsol single point with band energies, 3 runs (32 atoms, 96 k-points, spin-polarised): from 84 s (bands at 10 k-points) to 99 s (bands at 75 k-points) on 16 vCPUs (Intel Xeon), summing to 4.6 min.", "Together these used 15 vCPU-hours."]}}